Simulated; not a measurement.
{"formula": "Sc2MnRh5B2", "space_group": "P4/mbm", "property": "magnetic ground state among collinear orders", "method": {"name": "r²SCAN", "program": "dft", "known_error": "On metals of V to Ni other than oxides and halides in our tests, it told rightly whether a magnet has a net moment or is an antiferromagnet in 82 of 96, made strong magnets' net moments 14% too large on average, and gave moments to 13 of 22 that have no magnetic order. Its competing phases and elements may have used one too. Put on one zero, their energies agreed within 0.13 meV per atom in nine of ten, but about one magnetic run in fifty ended in another state."}, "notes": ["The moments are spins alone, and a site's is that within a sphere whose radius is about 0.4 of its atom's shortest bond.", "A label such as Rh1 counts that element's sites, in the structure's order.", "The polarisation is averaged over about 0.1 eV.", "Moments that are too large can reverse the polarisation's sign, as they do in iron.", "In our tests r²SCAN made most magnetic metals' net moments too large, a few by over half. A weak moment can be several times too large, and even a large one may not be real."], "caution": "Some of these results are doubtful; see the notes after them.", "structure": {"cell": {"a": 9.33, "c": 3.046}, "sites": [["Sc", "4g", 0.1757, 0.6757, 0], ["Mn", "2a", 0, 0, 0], ["Rh", "2c", 0, 0.5, 0.5], ["Rh", "8j", 0.0707, 0.2189, 0.5], ["B", "4g", 0.3752, 0.8752, 0]], "relaxed_in": "r²SCAN", "starting_structure": "a measured one from the Crystallography Open Database"}, "values": {"magnetic_order": "ferromagnetic", "kind_of_order_is_decided_in_this_method": false, "net_moment_μB_per_formula_unit": 4.23, "magnetisation_T": 0.37, "site_moments_μB": {"Sc": -0.1, "Mn": 3.89, "Rh1": 0.04, "Rh2": 0.19}, "spin_polarisation_at_fermi_level_percent": 27, "list_of_orders": [{"order": "spins opposed in none of the Mn–Mn pairs at 3.05 Å and all at 6.60 Å", "energy_meV_per_magnetic_atom": -7.1}, {"order": "parallel spins", "energy_meV_per_magnetic_atom": 0}, {"order": "spins opposed in none of the Mn–Mn pairs at 3.05 Å and half at 6.60 Å", "energy_meV_per_magnetic_atom": 5.6}, {"order": "spins opposed in half of the Mn–Mn pairs at 3.05 Å and all at 6.60 Å", "energy_meV_per_magnetic_atom": 73}, {"order": "spins opposed in all of the Mn–Mn pairs at 3.05 Å and all at 6.60 Å", "energy_meV_per_magnetic_atom": 102}]}, "ground_state": {"method": "r²SCAN", "program": "dft", "energy_above_hull_meV_per_atom": 0}, "notes_on_the_results": {"notes": ["By their coarse meshes of k-points, the list's energies can be several meV off.", "The magnetic order is undecided, since the lowest states are too close to rank with confidence. One of them has opposed spins and no net moment, and the values are for another.", "This is the lowest state found from nine collinear starts. The list's distances and energies, per Mn, are from rougher runs with fewer k-points, on the structure relaxed from parallel spins. With the two compared states relaxed and with the full k-points, the best other state lies 0.1 meV per Mn higher. The list leaves out further states, from +79 up."]}}